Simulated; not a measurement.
{"formula": "SiC", "space_group": "R3m", "property": "elastic stiffness", "method": {"name": "r²SCAN, from the stresses under strains of about 1% with the atoms relaxed, at 0 K", "program": "dft", "known_error": "In our tests of r²SCAN on semiconductors and insulators without moments, the bulk modulus was typically 6% from the measured one (167 crystals), and the shear modulus 4%, mostly too high (57)."}, "notes": ["The constants are the independent ones, in Voigt's notation, with x along a and y in the plane of a and b.", "The first three moduli are a polycrystal's, as Hill's means of Reuss's and Voigt's bounds, and they give the sound speeds and the Debye temperature. The hydrostatic bulk modulus is a single crystal's, in the limit of zero pressure. The minimum conductivity is Cahill's estimate of what vibrations alone would carry in the same solid fully disordered, at high temperature, and isn't the crystal's.", "An elastically stable crystal can still have unstable vibrations.", "The remaining notes are on the crystal's structure and ground state.", "The gap in r²SCAN is typically 20 to 30% too narrow, by our tests."], "caution": "The crystal's structure or ground state is in some doubt; see the notes after the results.", "values": {"bulk_modulus_GPa": 228, "shear_modulus_GPa": 203, "young_modulus_GPa": 469, "poisson_ratio": 0.16, "elastically_stable": true, "elastic_constants_GPa": {"C11": 524, "C12": 110, "C13": 51.6, "C33": 575, "C44": 174, "C14": 3.2}, "density_g_per_cm3": 3.22, "hydrostatic_bulk_modulus_GPa": 228, "bulk_modulus_bounds_GPa": [228, 228], "shear_modulus_bounds_GPa": [200, 205], "universal_anisotropy_index": 0.12, "bulk_over_shear_modulus": 1.12, "young_moduli_along_x_y_z_GPa": [497, 497, 567], "linear_compressibilities_along_x_y_z_per_TPa": [1.46, 1.46, 1.48], "longitudinal_sound_speed_km_per_s": 12.4, "transverse_sound_speed_km_per_s": 7.93, "mean_sound_speed_km_per_s": 8.72, "debye_temperature_K": 1191, "minimum_lattice_thermal_conductivity_W_per_m_K": 3.3}, "measured": ["Measured on SiC (3C, F-43m): Debye temperature 1200 K (300 K).", "Measured on SiC (phase not stated): Debye temperature 1200 K (298 K).", "Measured on SiC (α, P63mc): Poisson's ratio 0.19 (ceramic).", "Measured on SiC (phase not stated): Poisson's ratio 0.14 (ceramic grade SiC-3).", "Measured on SiC (phase not stated): Poisson's ratio 0.19 (ceramic, sintered).", "Measured on SiC (phase not stated): Young's modulus 440 GPa (ceramic, fully dense).", "Measured on SiC (phase not stated): Young's modulus 480 GPa.", "Measured on SiC (α, P63mc): Young's modulus 490 GPa (single crystal, whisker, tensile modulus along whisker axis).", "Measured on SiC (β (cubic), F-43m): bulk modulus 224 GPa.", "Measured on SiC (phase not stated): bulk modulus 227 GPa.", "Measured on SiC (β, F-43m): bulk modulus 220 GPa.", "Measured: density 3.218 g/cm³ (51R, 300 K).", "Measured on SiC (phase not stated): longitudinal speed of sound 11.7 km/s (ceramic, armour-grade tile, density 3.155 g/cm3, ultrasonic).", "Measured on SiC (phase not stated): longitudinal speed of sound 12 km/s (ceramic, 298 K, hot-pressed).", "Measured on SiC (phase not stated): longitudinal speed of sound 12200 m/s (ceramic, ultrasonic pulse-echo).", "Measured on SiC (α, P63mc): shear modulus 179 GPa.", "Measured on SiC (phase not stated): shear modulus 192 GPa.", "Measured on SiC (α, P63mc): shear modulus 200 GPa.", "Measured on SiC (phase not stated): transverse speed of sound 7700 m/s (ceramic, hot-pressed).", "Measured on SiC (phase not stated): transverse speed of sound 7.27 km/s.", "Measured on SiC (phase not stated): transverse speed of sound 7485 m/s, or 7.485 km/s (ceramic)."], "structure": {"cell": {"a": 3.078, "c": 128.413}, "sites": [["Si", "3a", 0, 0, 0], ["Si", "3a", 0, 0, 0.0392], ["Si", "3a", 0, 0, 0.0785], ["Si", "3a", 0, 0, 0.1569], ["Si", "3a", 0, 0, 0.1961], ["Si", "3a", 0, 0, 0.2745], ["Si", "3a", 0, 0, 0.3137], ["Si", "3a", 0, 0, 0.3922], ["Si", "3a", 0, 0, 0.451], ["Si", "3a", 0, 0, 0.5098], ["Si", "3a", 0, 0, 0.5686], ["Si", "3a", 0, 0, 0.6275], ["Si", "3a", 0, 0, 0.6863], ["Si", "3a", 0, 0, 0.7647], ["Si", "3a", 0, 0, 0.804], ["Si", "3a", 0, 0, 0.8824], ["Si", "3a", 0, 0, 0.9216], ["C", "3a", 0, 0, 0.0147], ["C", "3a", 0, 0, 0.0539], ["C", "3a", 0, 0, 0.0932], ["C", "3a", 0, 0, 0.1716], ["C", "3a", 0, 0, 0.2108], ["C", "3a", 0, 0, 0.2892], ["C", "3a", 0, 0, 0.3285], ["C", "3a", 0, 0, 0.4069], ["C", "3a", 0, 0, 0.4658], ["C", "3a", 0, 0, 0.5246], ["C", "3a", 0, 0, 0.5834], ["C", "3a", 0, 0, 0.6422], ["C", "3a", 0, 0, 0.701], ["C", "3a", 0, 0, 0.7794], ["C", "3a", 0, 0, 0.8187], ["C", "3a", 0, 0, 0.8971], ["C", "3a", 0, 0, 0.9363]], "relaxed_in": "r²SCAN", "starting_structure": "a calculated one from the Materials Project"}, "ground_state": {"method": "r²SCAN", "program": "dft", "energy_above_hull_meV_per_atom": 0, "magnetic_order": "none"}, "notes_on_the_results": {"notes": ["The remaining notes are on the crystal's structure and ground state.", "One structure of this formula that might lie lower, SiC (a second form in space group R3m, with 98 atoms in its primitive cell), went uncalculated, so the energy above the hull may be too low."]}, "run_times": {"this_property": ["r²SCAN relaxation in a fixed cell for the elastic constants, 4 runs (34 atoms, 100 k-points): from 30 s (3 steps) to 36 s (4 steps) on 16 vCPUs (AMD EPYC), summing to 2.2 min."]}}